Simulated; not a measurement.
{"formula": "Ba2PbB6O12", "space_group": "R-3c", "property": "band gap under pressure", "method": {"name": "r²SCAN, from cells of slightly less and more volume with the shape and atoms relaxed, at 0 K", "program": "dft", "known_error": "In our tests of r²SCAN on nine mostly stiff crystals without moments, the gap's dE/d ln V was on average 1.0 eV from the measured one and its dE/dP 7 meV per GPa, though a soft crystal's error per GPa can be many times that."}, "notes": ["The slopes leave out spin–orbit coupling, which can change them.", "The remaining notes are on the crystal's structure and ground state.", "The gap in r²SCAN is typically 20 to 30% too narrow, by our tests.", "With spin–orbit coupling a gap in r²SCAN is usually too narrow, so it needn't be nearer the real one than the gap without."], "caution": "Some of these results are doubtful; see the notes after them.", "values": {"gap_slope_with_pressure_meV_per_GPa": 22.2, "gap_slope_with_log_volume_eV": -0.92, "least_direct_gap_slope_with_log_volume_eV": -0.43, "hydrostatic_bulk_modulus_GPa": 41.5}, "structure": {"cell": {"a": 7.225, "c": 37.337}, "sites": [["Ba", "12c", 0, 0, 0.1484], ["Pb", "6a", 0, 0, 0.25], ["B", "36f", 0.0389, 0.2134, 0.4599], ["O", "36f", 0.0067, 0.2638, 0.7961], ["O", "36f", 0.0372, 0.2069, 0.5413]], "relaxed_in": "r²SCAN", "starting_structure": "a calculated one from the Materials Project"}, "ground_state": {"method": "r²SCAN", "program": "dft", "energy_above_hull_meV_per_atom": 9, "band_gap_eV": 4.6, "band_gap_with_spin_orbit_eV": 4.19, "magnetic_order": "none"}, "notes_on_the_results": {"notes": ["With 2% less and more volume (steps of 0.02 in ln V), and the shape and atoms relaxed, the pressure changes by +0.85 and −0.81 GPa, which is a bulk modulus of 41.5 GPa. Each 1% of volume changes a by 0.10% and c by 0.81%.", "The r²SCAN gap changes by +17 meV when squeezed and by −20 meV when stretched, so dE/d ln V is −0.92 eV and dE/dP is 22.2 meV per GPa.", "The least direct gap changes by +7 meV when squeezed and by −10 meV when stretched, so its dE/d ln V is −0.43 eV and its dE/dP is 10.4 meV per GPa.", "A slope of under 1 eV in the volume is within the method's error, so even its sign is unsure."]}, "run_times": {"this_property": ["r²SCAN relaxation in a fixed cell, 7 runs (42 atoms, 75 k-points): from 15 s (1 step) to 27 s (6 steps) on 16 vCPUs (AMD EPYC), summing to 2.4 min.", "r²SCAN single point with band energies, 3 runs (42 atoms, 25 k-points, bands at 9 k-points): 8 to 12 s each on 16 vCPUs (AMD EPYC), summing to 29 s.", "Together these used 46 vCPU-minutes."]}}